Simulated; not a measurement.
{"molecule": "Ir(MeCp)(C4H6)", "what": "The cross section and rate for the ionisation of (butadiene)(methylcyclopentadienyl)iridium by electrons, with its polarisability, in the gas", "formula": "C10H13Ir", "ligands": {"MeCp": "methylcyclopentadienyl", "C4H6": "butadiene"}, "about": "Each species is calculated as one molecule in vacuum, in its lowest form found. Molecules are chosen to fill series, and some have never been made.", "series": ["The ions of M(MeCp)(C4H6), in the gas", "The ions of Ir(C4H6)X, in the gas", "The ions of Ir(MeCp)L (L neutral), in the gas"], "method": {"structure": "The lowest form found of the neutral, a singlet, from starts that the learned potential OrbMol-v2 proposed. It was relaxed in ωB97X-D3(BJ), in PySCF.", "cross_section": "The binary-encounter-Bethe (BEB) model of Kim and Rudd (Phys. Rev. A 50, 3954), a formula with no fitted constant, on the binding and kinetic energies of Hartree–Fock orbitals from PySCF 2.15.1. Those are in def2-TZVP. The level with the largest share (83%) of the orbital that ωB97X-D3(BJ)'s ion lacks is moved to ωB97M-V's vertical ionisation energy, as is any that lies above that, and the others keep Hartree–Fock's energies, which are often too deep. The rates depend strongly on those levels, so they're rougher than the peak. It's the total over all the ions that a collision gives, but leaves out excitation followed by autoionisation. Orbitals of like energies are listed together. Atoms beyond Ne have that basis uncontracted, and SBKJC core potentials, after Huo and Kim (Chem. Phys. Lett. 319, 576). Ionisation from those cores is left out.", "on_G₀W₀'s_levels": "The same sum, on ωB97X-D3(BJ)'s orbitals in that basis, with their binding energies from PySCF's G₀W₀ (density-fitted, by analytic continuation), and with no level moved. Each estimates a band of the photoelectron spectrum, without spin–orbit coupling, though beyond about 20 eV a real band often breaks up into satellites. Levels that DFT puts deeper than 40 eV only keep DFT's energies, and are marked so. A level's make-up is Löwdin's, in the free atoms' orbitals.", "dipole_and_polarisability": "ωB97M-V without its VV10 term, in PySCF, with all electrons in x2c-TZVPPall and diffuse functions. The polarisability is the electronic part alone, from the dipole in small static fields."}, "checks_against_measurements": ["On 1 measured peak cross section of a transition metal's compound, BEB on Hartree–Fock's levels is off by 0.30 Å² (2.0%), but that is too few to judge. BEB on G₀W₀'s levels is off by 9.7%.", "The rates, and the cross sections away from the peak, aren't checked.", "On 23 measured first photoelectron bands of transition metals' compounds (mostly closed shells), G₀W₀ is off by a mean of 0.25 eV (2.6%) and at most 0.7 eV, which passes the limit of 5% that was set beforehand. Their deeper levels aren't checked.", "On 16 measured polarisabilities (of hydrides, halides, three metallocenes and OsO4), ωB97M-V is off by a mean of 0.31 Å³ (3.6%), which passes the limit of 6% that was set beforehand, as do its trends. It had no case like this one, so this counts as unchecked."], "vertical_ionisation_energy_eV": {"ωB97M-V": 7.21, "PBE0-D3(BJ)": 7.13, "r²SCAN-D4": 7.07, "B2GP-PLYP-D3(BJ)": 7.26}, "Hartree–Fock_orbitals_[binding_eV,kinetic_eV,electrons]": [[7.6, 34.1, 2, "moved to the ionisation energy"], [8.7, 33.0, 2], [9.8, 54.1, 2], [10.1, 51.5, 2], [10.4, 54.4, 2], [11.0, 38.9, 4], [12.0, 30.3, 2], [13.8, 34.0, 4], [13.9, 30.2, 2], [14.4, 37.8, 2], [14.6, 30.3, 2], [14.8, 31.8, 2], [15.5, 33.8, 4], [15.9, 28.4, 4], [16.6, 26.5, 2], [18.2, 27.5, 2], [19.2, 32.9, 4], [20.1, 32.8, 2], [20.6, 35.2, 2], [23.2, 35.6, 2], [24.8, 38.9, 2], [26.0, 39.4, 2], [26.6, 41.1, 2], [28.0, 38.4, 2], [29.9, 39.3, 2], [32.5, 37.7, 2], [66.0, 60.0, 6], [113.4, 45.7, 2], [305.8, 435.9, 20]], "BEB_cross_section_Å²": {"8 eV": 0.217, "10 eV": 1.03, "12 eV": 2.58, "15 eV": 5.5, "20 eV": 11.4, "30 eV": 20.3, "50 eV": 27.6, "70 eV": 29.1, "100 eV": 28.3, "200 eV": 22.4, "500 eV": 13.2, "1000 eV": 7.99}, "its_peak": {"eV": 74, "Å²": 29.1}, "BEB_rate_coefficient_for_Maxwellian_electrons_m³_per_s": {"kT = 2 eV": {"value": 1.5e-15, "with_the_methods'_highest_and_lowest_ionisation_energies": [1.4e-15, 1.5e-15]}, "kT = 3 eV": {"value": 8.6e-15, "with_the_methods'_highest_and_lowest_ionisation_energies": [8.6e-15, 8.9e-15]}, "kT = 5 eV": {"value": 4.6e-14, "with_the_methods'_highest_and_lowest_ionisation_energies": [4.6e-14, 4.7e-14]}, "kT = 10 eV": {"value": 2.1e-13, "with_the_methods'_highest_and_lowest_ionisation_energies": [2.1e-13, 2.2e-13]}}, "on_G₀W₀'s_levels": {"G₀W₀_levels_[binding_eV,kinetic_eV,electrons,make-up]": [[7.2, 39.2, 2, "64% C 2p, 27% Ir 5d"], [8.0, 53.0, 2, "78% Ir 5d"], [8.2, 38.1, 2, "71% C 2p, 23% Ir 5d"], [8.6, 48.6, 4, "64% Ir 5d, 30% C 2p"], [10.3, 40.5, 4, "62% C 2p, 29% Ir 5d"], [11.2, 31.5, 2, "81% C 2p"], [12.7, 34.9, 4, "72% C 2p, 24% H 1s"], [12.8, 31.3, 2, "62% C 2p, 33% H 1s"], [13.0, 38.3, 2, "84% C 2p"], [13.5, 32.0, 4, "71% C 2p, 22% H 1s"], [14.0, 34.3, 4, "65% C 2p, 22% H 1s"], [14.6, 29.3, 4, "67% C 2p, 26% H 1s"], [15.0, 26.3, 2, "74% C 2p"], [16.5, 28.1, 2, "63% C 2p, 26% H 1s"], [17.2, 34.1, 4, "45% C 2p, 27% H 1s"], [17.8, 32.3, 2, "50% C 2p, 25% H 1s"], [18.2, 35.8, 2, "50% C 2p, 24% C 2s"], [20.2, 36.4, 2, "39% C 2s, 31% C 2p"], [21.6, 39.8, 2, "46% C 2s, 29% C 2p"], [22.5, 41.2, 4, "55% C 2s, 25% C 2p"], [24.0, 39.2, 2, "57% C 2s, 24% C 2p"], [25.4, 40.1, 2, "65% C 2s"], [27.3, 38.1, 2, "61% C 2s, 25% C 2p"], [58.7, 60.7, 4, "98% Ir 5p", "DFT's"], [59.8, 60.0, 2, "97% Ir 5p", "DFT's"], [102.3, 46.7, 2, "95% Ir 5s", "DFT's"], [279.9, 435.5, 20, "99% C 1s", "DFT's"]], "BEB_cross_section_Å²": {"8 eV": 0.206, "10 eV": 1.82, "12 eV": 3.96, "15 eV": 7.97, "20 eV": 15.3, "30 eV": 25.5, "50 eV": 33.1, "70 eV": 34.4, "100 eV": 33.0, "200 eV": 25.8, "500 eV": 15.0, "1000 eV": 9.07}, "its_peak": {"eV": 70, "Å²": 34.4}, "BEB_rate_coefficient_for_Maxwellian_electrons_m³_per_s": {"kT = 2 eV": 2.2e-15, "kT = 3 eV": 1.2e-14, "kT = 5 eV": 6.2e-14, "kT = 10 eV": 2.7e-13}, "agreement": "Its first level, at 7.20 eV, is 1% below ωB97M-V's vertical ionisation energy without its spin–orbit shift. Its peak is 18% above that on Hartree–Fock's levels, and its rate at kT = 3 eV is 44% above theirs."}, "in_ωB97M-V": {"dipole_moment_D": 1.55, "mean_polarisability_Å³": 21.3}, "atoms_in_ωB97X-D3(BJ)_Å": "Ir 0.000 0.000 0.000; C -0.432 -1.659 1.353; C -1.673 -1.174 0.804; C -2.645 -1.972 -0.015; C -1.857 0.173 1.259; C -0.733 0.538 2.063; C 0.154 -0.583 2.106; H -0.037 -2.668 1.248; H -3.362 -2.496 0.637; H -3.214 -1.320 -0.694; H -2.119 -2.723 -0.622; H -2.714 0.805 1.026; H -0.575 1.499 2.551; H 1.101 -0.625 2.642; C 1.995 0.358 -0.623; C 1.145 1.464 -1.007; C 0.004 1.110 -1.796; C -0.127 -0.300 -2.091; H 2.351 -0.342 -1.388; H 2.743 0.570 0.148; H 1.260 2.479 -0.619; H -0.769 1.851 -2.021; H 0.723 -0.846 -2.516; H -1.093 -0.622 -2.499", "run_times": ["ωB97X-D3(BJ) relaxations of a neutral species, with its vibrations, and its single points in four functionals and with spin–orbit coupling, and its ions at that structure, its Hartree–Fock orbitals and its dipole in small fields, in PySCF (24 atoms): 1,402 s on 16 vCPUs (AMD EPYC).", "ωB97X-D3(BJ) single points of a neutral and its cation, with the neutral's Hartree–Fock orbitals and G0W0 levels, in PySCF (24 atoms): 209 s on 16 vCPUs (Intel Xeon)."]}